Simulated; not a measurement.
{"formula": "Rb3K5Br8", "space_group": "R-3m", "property": "orbital make-up of the electronic states", "method": {"name": "r²SCAN+rVV10, with Löwdin's projections of the states", "program": "our DFT code", "known_error": "In our tests on 61 crystals, our DFT code and VASP agreed within 0.05 eV on a centre and 1 point on a share nine times in ten, but another choice of orbitals often changes a share by 10 to 60% of itself, and typically moves a centre by 0.1 eV, or by 0.3 for an early metal's d and 0.7 for a metal's p."}, "notes": ["Our DFT code projects the states on free atoms' orbitals, made orthogonal by Löwdin's method, and our own script averages over energy, so counts and shares are approximate.", "A shell's centre is the mean energy of the middle 80% of its filled states, over all its element's atoms, and its marks are the means around their 10% and 90% points. Its count includes its share of the bonds, so a formally empty shell has one too.", "Energies are from the valence-band top, and states are counted down to −17 eV. A shell may have gaps between its marks, so its centre is a mean and needn't be a level. Weight in a distant band can pull a mark far out, and the centre too.", "The shares of the highest filled and the lowest empty state are means over any states that are degenerate with them. Those within 0.3 eV can differ, since a flatter band nearby can outweigh that state.", "These states are calculated without spin–orbit coupling, which would split Br 4p and Rb 4p.", "The remaining notes are on the crystal's structure and ground state.", "The gap of a halide in r²SCAN+rVV10 is typically 25 to 35% too narrow, by our tests."], "caution": "Some of these results are doubtful; see the notes after them.", "values": {"filled_shells": {"Rb 4p": {"electrons_per_atom": 6.0, "centre_eV": -8.68, "lower_mark_eV": -8.7, "upper_mark_eV": -8.6}, "K 3p": {"electrons_per_atom": 6.0, "centre_eV": -11.45, "lower_mark_eV": -11.7, "upper_mark_eV": -11.3}, "Br 4p": {"electrons_per_atom": 5.8, "centre_eV": -0.46, "lower_mark_eV": -0.9, "upper_mark_eV": -0.2}}, "shares_within_0.3_eV_of_the_valence_band_top_percent": {"Br 4p": 98, "the rest": 2}, "shares_within_0.3_eV_of_the_conduction_band_bottom_percent": {"Br 4p": 2, "the rest": 98}, "shares_of_the_highest_filled_state_percent": {"Br 4p": 99, "the rest": 1}, "shares_of_the_lowest_empty_state_percent": {"the rest": 100}}, "structure": {"cell": {"a": 9.409, "c": 23.094}, "sites": [["Rb", "9d", 0.5, 0, 0.5], ["K", "3a", 0, 0, 0], ["K", "3b", 0, 0, 0.5], ["K", "9e", 0.5, 0, 0], ["Br", "6c", 0, 0, 0.2544], ["Br", "18h", 0.1638, 0.8362, 0.5862]], "relaxed_in": "r²SCAN+rVV10", "starting_structure": "a calculated one from the Alexandria database"}, "ground_state": {"method": "r²SCAN+rVV10", "program": "our DFT code", "energy_above_hull_meV_per_atom": 4, "magnetic_order": "none"}, "notes_on_the_results": {"notes": ["The highest energy at which Rb 4p holds most of the states is −8.60 eV, and the next band begins 7.40 eV above that. The highest energy at which K 3p holds most of the states is −11.25 eV, and the next band begins 2.50 eV above that.", "The rest of the states lies in shells that aren't named, such as most elements' outer s, or in no orbital, as between the atoms. At the conduction-band bottom it is so large that the named shells are a poor description. Most metals' empty p shells aren't projected on, so their neighbours' counts and shares take in part of that weight."]}, "run_times": {"this_property": ["Our DFT code, r²SCAN+rVV10 single point with density of states (16 atoms, 4×4×4 k-mesh, 8×8×8 k-mesh for the density of states): 38 s on 16 vCPUs (Intel Xeon)."]}}